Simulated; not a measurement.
{"formula": "TlErMgBr6", "space_group": "P-31c", "property": "Bader charges", "method": {"name": "r²SCAN+rVV10, with Bader's analysis of the density", "program": "our DFT code", "known_error": "In our tests on ten compounds of lanthanides with 4f in the core, our DFT code's charge on the lanthanide was 0.03 to 0.08 e higher than VASP's, and no other element's differed by more."}, "notes": ["A Bader charge is not an oxidation state: in a salt it's usually smaller, and in an alloy it also counts how the atoms share the space.", "Our own script averages the atoms' charges, and gives any maximum of the density on a bond between two like atoms of a non-metal or metalloid to those atoms.", "The values leave out spin–orbit coupling.", "The remaining notes are on the crystal's structure and ground state.", "Er is calculated as trivalent, with its 4f electrons held in the core, so their moment and levels are left out. Its PAW file is pslibrary's, regenerated with an added f projector that was set by agreement with VASP.", "The gap in r²SCAN+rVV10 is usually too narrow, but the 4f levels that are left out, above all Pr's and Tb's, can really lie inside a wide gap, and make the real one narrower still.", "With spin–orbit coupling a gap in r²SCAN+rVV10 is usually too narrow, so it needn't be nearer the real one than the gap without.", "The ground state's values with spin–orbit coupling are our DFT code's without it, plus the changes that VASP finds in r²SCAN, since our DFT code can't add it with our PAW files that hold 4f electrons in the core."], "caution": "The crystal's structure or ground state is in some doubt; see the notes after the results.", "structure": {"cell": {"a": 7.044, "c": 13.965}, "sites": [["Tl", "2b", 0, 0, 0], ["Er", "2c", "1/3", "2/3", 0.25], ["Mg", "2d", "2/3", "1/3", 0.25], ["Br", "12i", 0.0092, 0.3784, 0.6373]], "relaxed_in": "r²SCAN+rVV10", "starting_structure": "a calculated one from the Alexandria database"}, "values": {"mean_charges_e": {"Tl": 0.73, "Er": 2.04, "Mg": 1.72, "Br": -0.75}, "mean_basin_volumes_Å3": {"Tl": 32.8, "Er": 15.1, "Mg": 6.0, "Br": 40.1}}, "ground_state": {"method": "r²SCAN+rVV10", "program": "our DFT code", "energy_above_hull_meV_per_atom": 25, "magnetic_order_without_4f_moments": "none"}, "notes_on_the_results": {"notes": ["The remaining notes are on the crystal's structure and ground state.", "The ground state's band edges weren't searched for again with spin–orbit coupling, so its gap with that may be too wide."]}, "run_times": {"this_property": ["Our DFT code, r²SCAN+rVV10 single point with Bader charges (18 atoms, 75 k-points): 23 s on 16 vCPUs (Intel Xeon)."]}}